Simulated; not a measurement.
{"formula": "Rb3K3PbBr8", "space_group": "R-3m", "property": "Bader charges", "method": {"name": "r²SCAN+rVV10, with Bader's analysis of the density", "program": "our DFT code", "known_error": "In our tests on over 100 crystals, our DFT code's and VASP's mean charges of an element differed by 0.01 e in the median, and by about 0.3 e at most, in perchlorates, where our DFT code's match a calculation with all the electrons."}, "notes": ["Sites are numbered by element in the order of the structure's list, and are given only where an element's atoms differ by 0.05 e or more.", "A Bader charge is not an oxidation state: in a salt it's usually smaller, and in an alloy it also counts how the atoms share the space.", "Our own script averages the atoms' charges, and gives any maximum of the density on a bond between two like atoms of a non-metal or metalloid to those atoms.", "The values leave out spin–orbit coupling.", "The remaining notes are on the crystal's structure and ground state.", "Without spin–orbit coupling, the gap in r²SCAN+rVV10 of a halide of Tl or Pb is typically about 10% too narrow.", "With spin–orbit coupling a gap in r²SCAN+rVV10 is usually too narrow, so it needn't be nearer the real one than the gap without."], "structure": {"cell": {"a": 9.331, "c": 23.539}, "sites": [["Rb", "9d", 0.5, 0, 0.5], ["K", "9e", 0.5, 0, 0], ["Pb", "3a", 0, 0, 0], ["Br", "6c", 0, 0, 0.2544], ["Br", "18h", 0.1552, 0.8448, 0.0734]], "relaxed_in": "r²SCAN+rVV10", "starting_structure": "a calculated one from the Alexandria database"}, "values": {"mean_charges_e": {"Rb": 0.84, "K": 0.84, "Pb": 1.18, "Br": -0.78}, "charges_of_unlike_sites_e": {"Br1": -0.83, "Br2": -0.76}, "mean_basin_volumes_Å3": {"Rb": 29.2, "K": 22.3, "Pb": 25.5, "Br": 45.7}}, "ground_state": {"method": "r²SCAN+rVV10", "program": "our DFT code", "energy_above_hull_meV_per_atom": 18, "magnetic_order": "none"}, "notes_on_the_results": {"notes": ["The basins leave out 8% of the cell, where the density is under 0.001 electrons per bohr³."]}, "run_times": {"this_property": ["Our DFT code, r²SCAN+rVV10 single point with Bader charges (15 atoms, 4×4×4 k-mesh): 53 s on 4 vCPUs (Intel Xeon)."]}}